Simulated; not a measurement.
{"formula": "La3CoGa2O9", "space_group": "P-3m1", "property": "effective masses", "method": {"name": "r²SCAN+U without spin–orbit coupling or phonons, as the bare bands' conductivity masses, averaged over each edge's carriers at 300 K", "program": "The DFT code and BoltzTraP2 26.3.1"}, "notes": ["A carrier's mass is the harmonic mean over directions.", "The distance to the next band is the least at one k-point, among the states within 0.1 eV of the edge.", "The remaining notes are on the crystal's structure and ground state.", "In a compound of low-spin Fe, Co or Ni without moments, the gap in r²SCAN+U can be too wide as well as too narrow."], "caution": "Some of these results are doubtful; see the notes after them.", "values": {"electron_mass_mₑ": 0.99, "electron_masses_by_direction_mₑ": {"in the ab plane": 0.9, "along c": 1.2}, "electron_density_of_states_mass_mₑ": 2.1, "effective_density_of_conduction_states_at_300_K_per_cm3": 7.8e+19, "conduction_bottom_at": "L", "distance_to_the_next_conduction_band_eV": 0.77, "hole_mass_mₑ": 6.5, "hole_masses_by_direction_mₑ": {"in the ab plane": 6.6, "along c": 6.3}, "hole_density_of_states_mass_mₑ": 19, "effective_density_of_valence_states_at_300_K_per_cm3": 2.1e+21, "valence_top_at": "L", "distance_to_the_next_valence_band_eV": 0.0}, "structure": {"cell": {"a": 5.44, "c": 6.663}, "sites": [["La", "1a", 0, 0, 0], ["La", "2d", "1/3", "2/3", 0.3393], ["Co", "1b", 0, 0, 0.5], ["Ga", "2d", "1/3", "2/3", 0.8335], ["O", "3e", 0.5, 0, 0], ["O", "6i", 0.1649, 0.8351, 0.6637]], "relaxed_in": "r²SCAN+U (U = 2.3 eV on Co)", "starting_structure": "a calculated one from the Alexandria database"}, "ground_state": {"method": "r²SCAN+U", "program": "dft", "energy_above_hull_meV_per_atom": 26, "magnetic_order": "none"}, "notes_on_the_results": {"on_the_method": {"known_error": "We have no test on bands as narrow as its holes', whose masses depend strongly on the functional and the U, and whose real carriers often hop as small polarons."}}, "run_times": {"this_property": ["r²SCAN+U single point with band energies, 5 runs (15 atoms, 288 k-points): from 7 s (bands at 55 k-points) to 25 s (bands at 320 k-points) on 16 vCPUs (Intel Xeon), summing to 87 s.", "BoltzTraP2, band interpolation and Boltzmann transport (15 atoms, 10 bands, 412 irreducible k-points): 16 s on 4 vCPUs (AMD EPYC).", "Together these used 24 vCPU-minutes."]}}